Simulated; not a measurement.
{"formula": "YScSn", "space_group": "P4/nmm", "property": "plasma frequency and Fermi velocity", "method": {"name": "r²SCAN", "program": "The DFT code and BoltzTraP2 26.3.1", "known_error": "In our tests on 28 metals, its plasma frequencies missed the measured ones by 13% in the median and were mostly too high, most of all in the magnets Fe and FeSn, at 1.7 and 2.6 times the measured."}, "notes": ["BoltzTraP2 interpolated the bands from 135 irreducible k-points. The sums over the Fermi surface are at 300 K, without spin–orbit coupling. The plasma frequency is Drude's, unscreened. All electrons are taken to have one mean free path λ, which isn't calculated. Correlations that make electrons heavier are left out."], "structure": {"origin_choice": 2, "cell": {"a": 4.417, "c": 8.152}, "sites": [["Y", "2c", 0.25, 0.25, 0.3453], ["Sc", "2a", 0.75, 0.25, 0], ["Sn", "2c", 0.25, 0.25, 0.7381]], "relaxed_in": "r²SCAN", "starting_structure": "a calculated one from the Open Quantum Materials Database"}, "values": {"plasma_frequency_eV": 2.22, "rms_fermi_velocity_1e5_m_per_s": 2.84, "resistivity_times_mean_free_path_1e-16_ohm_m2": 29.6, "lowest_plasma_frequency_eV": 2.05, "highest_plasma_frequency_eV": 2.3, "resistivity_times_mean_free_path_along_best_axis_1e-16_ohm_m2": 27.7, "resistivity_times_mean_free_path_along_worst_axis_1e-16_ohm_m2": 34.3}, "ground_state": {"method": "r²SCAN", "program": "dft", "energy_above_hull_meV_per_atom": 12, "magnetic_order": "none"}, "notes_on_the_results": {"notes": ["The plasma frequency is 2.30 eV in the ab plane and 2.05 along c, with a root mean square of 2.22. On their own k-mesh, these sums have 0.62 states per eV and atom at the Fermi level.", "The resistivity times λ is 27.7 × 10⁻¹⁶ Ω m² in the ab plane and 34.3 along c, with a harmonic mean of 29.6.", "The remaining notes are on the crystal's structure and ground state.", "The crystal lies 12 meV per atom above another structure of this formula, one built by analogy with a form of AcScSn, in space group I4/mmm."]}, "run_times": {"this_property": ["r²SCAN single point with band energies, 2 runs (6 atoms, 294 k-points): 10 s (bands at 60 k-points) and 11 s (bands at 135 k-points) on 4 vCPUs (AMD EPYC).", "r²SCAN single point with band energies (6 atoms, 294 k-points, bands at 320 k-points): 8 s on 16 vCPUs (AMD EPYC).", "BoltzTraP2, band interpolation and Boltzmann transport, 2 runs (6 atoms, 7 bands): 2 s (135 irreducible k-points) and 3 s (60 irreducible k-points) on 4 vCPUs (AMD EPYC).", "Together these used 3.9 vCPU-minutes."]}}